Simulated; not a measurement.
{"formula": "Au6In2Sb", "space_group": "P-3m1", "property": "Mössbauer parameters", "of": {"nucleus": "121Sb"}, "method": {"name": "r²SCAN", "program": "dft", "known_error": "In our tests its isomer shifts missed 16 measured ones by 0.5 mm/s on average, and its quadrupole couplings missed 83 measured ones of various elements, three of them Sb's, by 10% in the median."}, "notes": ["The parameters are for atoms at rest. Velocities are for the γ ray of 37.13 keV.", "The isomer shift is against InSb, from the density at the nucleus by a straight line that is fitted to the measured shifts of 16 sites. In our tests that line put InSb itself at +0.47 mm/s, and not at zero. How well it ranks similar crystals hasn't been tested.", "Spin–orbit coupling is left out, which can move the gradients at and beside Au, In and Sb. In our tests it moved some heavy elements' by next to nothing, and Bi's in Bi₂Se₃ by over half."], "caution": "Some of these results are doubtful; see the notes after them.", "structure": {"cell": {"a": 4.944, "c": 8.887}, "sites": [["Au", "2c", 0, 0, 0.3318], ["Au", "2d", "1/3", "2/3", 0.0012], ["Au", "2d", "1/3", "2/3", 0.3345], ["In", "2d", "1/3", "2/3", 0.6589], ["Sb", "1a", 0, 0, 0]], "relaxed_in": "r²SCAN", "starting_structure": "a calculated one from the Alexandria database"}, "values": {"sites": {"Sb": {"isomer_shift_mm_per_s": -2.58, "quadrupole_coupling_mm_per_s": null}}}, "ground_state": {"method": "r²SCAN", "program": "dft", "energy_above_hull_meV_per_atom": 51, "magnetic_order": "none"}, "notes_on_the_results": {"notes": ["At Sb the quadrupole coupling comes out as 0.78 mm/s in size. That isn't given as a value, since a coarser mesh of k-points changes it by 0.91 mm/s.", "The remaining notes are on the crystal's structure and ground state.", "The crystal's relaxation moved far from the starting structure.", "The crystal's relaxation began in space group C2/m with 9 atoms in the primitive cell, and ended within 0.03 Å of the higher symmetry of space group P-3m1."]}, "run_times": {"this_property": ["r²SCAN single point with electric field gradients, 2 runs (9 atoms): 18 s (1,014 k-points) and 37 s (2,160 k-points) on 16 vCPUs (AMD EPYC)."]}}